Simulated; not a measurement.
{"formula": "CeGdNi2As2", "space_group": "P-3m1", "property": "magnetic ground state among collinear orders", "method": {"name": "r²SCAN", "program": "dft", "known_error": "On compounds of Ce, Yb and the actinides in our tests, it told rightly whether a magnet has a net moment or is an antiferromagnet in 29 of 41, and gave moments to 30 of 43 that have no magnetic order. Its competing phases and elements may have used any of our builds. Put on one zero, their energies agreed within 0.13 meV per atom in nine of ten, but about one magnetic run in fifty ended in another state."}, "notes": ["The moments are spins alone, and a site's is that within a sphere whose radius is about 0.4 of its atom's shortest bond.", "The polarisation is averaged over about 0.1 eV.", "r²SCAN leaves the 4f electron of trivalent Ce at the Fermi level, which can make an insulator a metal. A partly filled 4f shell has several states in r²SCAN, and a calculation can end in one that is up to 0.1 eV per atom above the lowest.", "In our tests r²SCAN made most magnetic metals' net moments too large, a few by over half. A weak moment can be several times too large, and even a large one may not be real.", "The moment on Ce is the spin alone, without the orbital moment, which opposes the spin and is usually larger."], "caution": "Some of these results are doubtful; see the notes after them.", "values": {"magnetic_order": "ferromagnetic", "kind_of_order_is_decided_in_this_method": true, "net_moment_μB_per_formula_unit": 8.13, "magnetisation_T": 0.83, "site_moments_μB": {"Ce": 0.87, "Gd": 7.1, "Ni": -0.12, "As": -0.03}, "spin_polarisation_at_fermi_level_percent": 60, "list_of_orders": [{"order": "parallel spins", "energy_meV_per_magnetic_atom": 0}, {"order": "spins opposed in half of the Ce–Gd pairs at 3.97 Å, none of the Ce–Ce pairs at 4.07 Å and none at 7.05 Å", "energy_meV_per_magnetic_atom": 11.8}, {"order": "spins opposed in none of the Ce–Gd pairs at 3.97 Å, 1/3 of the Ce–Ce pairs at 4.07 Å and 2/3 at 7.05 Å", "energy_meV_per_magnetic_atom": 12.2}, {"order": "spins opposed in all of the Ce–Gd pairs at 3.97 Å, 2/3 of the Ce–Ce pairs at 4.07 Å and 2/3 at 7.05 Å", "energy_meV_per_magnetic_atom": 16.8}, {"order": "Ce opposed to Gd (spins opposed in all of the Ce–Gd pairs at 3.97 Å, none of the Ce–Ce pairs at 4.07 Å and none at 7.05 Å)", "energy_meV_per_magnetic_atom": 27}]}, "structure": {"cell": {"a": 4.072, "c": 7.938}, "sites": [["Ce", "1a", 0, 0, 0], ["Gd", "1b", 0, 0, 0.5], ["Ni", "2d", "1/3", "2/3", 0.2459], ["As", "2d", "1/3", "2/3", 0.7416]], "relaxed_in": "r²SCAN", "starting_structure": "a calculated one from the Open Quantum Materials Database"}, "ground_state": {"method": "r²SCAN", "program": "dft", "energy_above_hull_meV_per_atom": 26}, "notes_on_the_results": {"notes": ["By their coarse meshes of k-points, the list's energies can be several meV off.", "This is the lowest state found from nine collinear starts. The list's distances and energies, per Ce or Gd atom, are from rougher runs with fewer k-points, on the structure relaxed from parallel spins. With the full k-points, and relaxed only where that promised a gain, the best other state lies 11.7 meV per Ce or Gd atom higher. The list leaves out further states, from +17.3 up."]}}